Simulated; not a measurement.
{"formula": "ZrNiAuAl", "space_group": "P-6m2", "property": "Bader charges", "method": {"name": "r²SCAN, with Bader's analysis of the density", "program": "our DFT code", "known_error": "In our tests on over 100 crystals, our DFT code's and VASP's mean charges of an element differed by 0.01 e in the median, and by about 0.3 e at most, in perchlorates, where our DFT code's match a calculation with all the electrons."}, "notes": ["Sites are numbered by element in the order of the structure's list, and are given only where an element's atoms differ by 0.05 e or more.", "A Bader charge is not an oxidation state: in a salt it's usually smaller, and in an alloy it also counts how the atoms share the space.", "Our own script averages the atoms' charges, and gives any maximum of the density on a bond between two like atoms of a non-metal or metalloid to those atoms.", "Electrons between the atoms, as in an electride, count as an atom's unless the density has a maximum there.", "The values leave out spin–orbit coupling."], "values": {"mean_charges_e": {"Zr": 1.72, "Ni": -1.35, "Au": -1.94, "Al": 1.57}, "charges_of_unlike_sites_e": {"Zr1": 1.81, "Zr2": 1.62}, "mean_basin_volumes_Å3": {"Zr": 13.8, "Ni": 17.8, "Au": 25.6, "Al": 8.5}}, "structure": {"cell": {"a": 4.255, "c": 8.385}, "sites": [["Zr", "1a", 0, 0, 0], ["Zr", "1d", "1/3", "2/3", 0.5], ["Ni", "2g", 0, 0, 0.3354], ["Au", "2h", "1/3", "2/3", 0.1689], ["Al", "2i", "2/3", "1/3", 0.288]], "relaxed_in": "r²SCAN", "starting_structure": "a calculated one from the Open Quantum Materials Database"}, "ground_state": {"method": "r²SCAN", "program": "our DFT code", "energy_above_hull_meV_per_atom": 43, "magnetic_order": "none"}, "run_times": {"this_property": ["Our DFT code, r²SCAN single point with Bader charges (8 atoms, 864 k-points): 46 s on 4 vCPUs (Intel Xeon)."]}}